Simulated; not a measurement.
{"formula": "CuInSiS4", "space_group": "I-4", "property": "point defect", "of": {"defect": "Cu on In's site"}, "method": {"name": "HSE06 supercell at one k-point, with the atoms held where r²SCAN left them after a search in PBEsol, and corrected for its size", "program": "VASP 6.6.1, with our DFT code for the band gap and the permittivities, and pydefect 0.10.1 for the correction"}, "notes": ["Charges from +2 to −4 were calculated, in a supercell of 56 atoms whose images lie 11.2 Å apart. There, at one mean-value k-point, away from Γ, VASP relaxed 24 defect structures with PBEsol, and then, with r²SCAN, the best at each charge that the defect held. A relaxation stops, often at its first step in the second functional, once it is predicted to gain under 4 meV more in the first or 8 meV in the second, and that gain is counted. One that runs out of steps may have up to 50 meV left. The size correction (after Kumagai and Oba) uses a static permittivity of 8.7 to 9.6 by axis.", "Where Cu has a partly filled d or f shell, its levels are less sure, since its structures and spins come from semilocal functionals, and a hybrid too can misplace such a shell.", "Each charge's spin was chosen at a k-point that splits degenerate levels, and in PBEsol unless another came close there, so a higher one may be the true one. Only the nearest neighbours are listed, so longer bonds may be left out.", "The remaining notes are on the crystal's structure and ground state.", "r²SCAN puts Cu's and Ag's filled d levels too high, so such a compound's gap is typically 0.6 to 1.1 eV too narrow, and can close."], "caution": "Some of these results are doubtful; see the notes after them.", "structure": {"cell": {"a": 5.597, "c": 9.74}, "sites": [["Cu", "2a", 0, 0, 0], ["In", "2b", 0, 0, 0.5], ["Si", "2c", 0, 0.5, 0.25], ["S", "8g", 0.2167, 0.2547, 0.1375]], "relaxed_in": "r²SCAN", "starting_structure": "a calculated one, made by putting other elements into a structure from the Materials Project or the Crystallography Open Database and relaxing it with the learned potential PET-OMat"}, "values": {"host_band_gap_eV": 2.72, "stable_charges": [0, -1, -2], "further_charges_may_be_stable": true, "transition_levels": [{"charges": "0/-1", "above_valence_band_eV": 0.53, "below_conduction_band_eV": 2.19}, {"charges": "-1/-2", "above_valence_band_eV": 1.58, "below_conduction_band_eV": 1.14}]}, "ground_state": {"method": "r²SCAN", "program": "our DFT code", "energy_above_hull_meV_per_atom": 0, "magnetic_order": "none"}, "notes_on_the_results": {"notes": ["VASP then ran HSE06 on six of the defect's structures and on the perfect cell, with the atoms held. Those are the states that were stable in r²SCAN or might become so, with any other spin that lay lowest in PBEsol but that neither of the two could hold, and the hybrid hasn't tested any other charge. The valence-band top is the perfect cell's highest level, moved by r²SCAN's step from its k-point to the true top, and the gap of 2.7 eV is HSE06's by our DFT code.", "A charge of +1 isn't counted, since its last carriers may belong to the host, and stay near the defect only in so small a cell. But it may be a real state of the defect.", "As the Fermi level rises through the gap, the defect's charge seems to go from +1 to 0, then −1, then −2. (+1/0) isn't settled, and came out 0.13 eV above the valence-band top and 2.59 eV below the conduction-band bottom. (0/−1) lies 0.53 eV above the valence-band top and 2.19 eV below the conduction-band bottom. (−1/−2) lies 1.58 eV above the valence-band top and 1.14 eV below the conduction-band bottom.", "Counting from the valence-band top, the study from r²SCAN's energies, in the same gap, has (0/−1) at 1.05 eV; (−1/−2) at 1.75 eV.", "At a charge of −2, it has 4 S at 2.32 Å, where In had 4 S at 2.49 Å. At a charge of −1, with one unpaired electron and 53% of the atoms' spin on one Cu, it has 4 S at 2.33 Å, where In had 4 S at 2.49 Å. At a charge of 0, with two unpaired electrons, it has 4 S at 2.28 to 2.33 Å, where In had 4 S at 2.49 Å. At a charge of +1, with three unpaired electrons and 65% of the atoms' spin on four Cu and three S, it has 4 S at 2.27 to 2.31 Å, where In had 4 S at 2.49 Å.", "HSE06 often makes so wide a gap too narrow, by a few tenths of an eV or, in the widest, by over 2 eV, so levels may lie further from one edge or both than is given, and one just inside the true gap may be missed."], "on_the_method": {"known_error": "This sort of defect wasn't checked systematically, but donors' levels deeper than 0.1 eV were 0.3 eV from measured ones on average, and anion vacancies' 0.5 eV."}}, "run_times": {"this_property": ["Our DFT code, r²SCAN single point (7 atoms, 4×4×4 k-mesh): 5 s on 4 vCPUs (Intel Xeon 6975P-C).", "Our DFT code, HSE06 single point with band energies (7 atoms, 4×4×4 k-mesh, bands at 1 k-point): 21 s on 16 vCPUs (AMD EPYC).", "Our DFT code, r²SCAN single point with band energies (7 atoms, 128 k-points, bands at 4 k-points): 6 s on 4 vCPUs (Intel Xeon 6975P-C).", "Our DFT code, r²SCAN DFPT Γ-point phonons, permittivity and Born charges with their ground state (7 atoms, 5×5×5 k-mesh, further k-points of its own for the field's response): 25 s on 16 vCPUs (AMD EPYC).", "pydefect, finite-size charge corrections, 36 runs: 1 to 3 s each on 4 vCPUs (Intel Xeon), summing to 73 s.", "Its runs, timed or not, include those on the perfect crystal, and the semilocal search for the defect's structures."]}}